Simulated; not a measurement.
{"formula": "YVO4", "space_group": "I4_1/amd", "property": "core-level shift in X-ray photoemission", "of": {"line": "Y 3d", "reference": "yttrium, in space group 194"}, "method": {"name": "r²SCAN without spin–orbit coupling, with a core electron taken out of one atom in a supercell of 48 atoms, and the valence electrons relaxed (ΔSCF). Our own script subtracts the reference crystal's result", "program": "VASP 6.6.1, with our DFT code and pydefect 0.10.1 for a charged supercell's images", "known_error": "In our tests on 16 lines of oxides with a gap, 11 shifts were 0.4 to 1.5 eV above the measured ones, by 1.1 on average, and the others, which were Ti's and those of the narrow-gap Bi₂O₂Se, were up to 0.8 below them."}, "notes": ["The hole leaves the supercell charged. The screening part includes a correction of +0.61 eV for its periodic images, with the electrons' permittivity of 3.7 to 4.5 that our DFT code gives in r²SCAN.", "Counted from the valence band's top, as the known error's measurements of such crystals are too, a shift tells as much of that top as of the atom's charge. Counted from the Fermi level, as most spectra are, the line would lie higher by up to that top's real distance from the conduction band. The top is r²SCAN's, whose error differs between kinds of state, so a small shift between two crystals with unlike tops may be the functional's.", "A positive shift is a higher binding energy than the reference's. The initial-state part is from the level's depth in the ground state, and the screening part is positive where the hole is screened less well than in the reference. Satellites, vibrations and surfaces are left out.", "The level's depth is from the crystal's own cell, and the screening part from two runs of the supercell with the same settings, with the hole and without. There the hole's atom is a species of its own, and the others may have softer PAW files.", "The reference was calculated at its measured structure.", "The remaining notes are on the crystal's structure and ground state.", "In our tests on thirteen oxides of pentavalent V, the gap in r²SCAN was from 13% narrower than the measured one to 30% wider, and more often wider."], "caution": "The crystal's structure or ground state is in some doubt; see the notes after the results.", "structure": {"origin_choice": 2, "cell": {"a": 7.129, "c": 6.284}, "sites": [["Y", "4a", 0, 0.75, 0.125], ["V", "4b", 0, 0.25, 0.375], ["O", "16h", 0, 0.066, 0.2014]], "relaxed_in": "r²SCAN", "starting_structure": "a measured one from the Crystallography Open Database"}, "values": {"binding_energy_from_the_valence_band_top_eV": 155.05, "binding_energy_shift_eV": -0.75, "initial_state_part_eV": -3.2, "screening_part_eV": 2.45, "counted_from": "the valence band's top", "reference_counted_from": "the Fermi level"}, "ground_state": {"method": "r²SCAN", "program": "our DFT code", "energy_above_hull_meV_per_atom": 0, "magnetic_order": "none"}, "notes_on_the_results": {"notes": ["The remaining notes are on the crystal's structure and ground state.", "Only estimates put some other structures of this formula higher, so one may still be lower. They rest on stored DFT results in our DFT code's r²SCAN and our DFT code's r²SCAN+rVV10, shifted by a fit to the scale of our DFT code's r²SCAN. Only the shift depends on structures that a learned potential relaxed."]}, "run_times": {"this_property": ["Our DFT code, r²SCAN DFPT permittivity and Born charges with their ground state (12 atoms, 4×4×4 k-mesh, 4×4×4 k-mesh for the density and further k-points of its own for the field's response): 7 s on 4 vCPUs (AMD EPYC).", "pydefect, image-charge correction: 2 s on 4 vCPUs (AMD EPYC).", "Its runs, timed or not, include those on its reference."]}}